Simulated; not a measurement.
{"fragment": "SiHI2", "formula": "SiHI2", "face": "TiSi(210)", "about": "Part of a network of reactions for the thermal atomic layer deposition of TiSi on itself. The slab was cut from the crystal at rev-vdW-DF2's lattice (a = 6.520, b = 3.632, c = 4.994 Å), and is 8.2 Å thick, with its lowest 56% of atoms held and Si outermost. In rev-vdW-DF2 it had the lowest surface energy of 38 endings of 9 low-index faces that aren't polar, each in its smallest cell, at chemical potentials midway between those of the film's equilibria with its two neighbouring solids. In rev-vdW-DF2's tests of this slab with Cl, CO and an adatom, a finer k-mesh than the energies' moved an energy of adsorption by up to 0.005 eV (0.3%), a wider cell (where the site was the same) by 0.006 eV (0.4%), and more held layers by 0.03 eV (1.6%), where the percentages are of those energies' mean size.", "method": "Plane-wave PAW DFT. rev-vdW-DF2 made the structures and vibrations, from starts that learned potentials proposed, and r²SCAN+rVV10, optB88-vdW and RPBE are single points on those structures. optB88-vdW is close kin to rev-vdW-DF2, so their agreement shows little, and RPBE has no dispersion, so it binds large fragments too weakly. A star marks what is adsorbed. Each fragment is alone in its cell on a clean face, where a film that grows is crowded and rough. Energies are electronic, with no zero-point energy unless they say so. The slab is Ti32Si32, with its lowest 36 atoms held, in a cell of 0.97 nm² by 25 Å, with a dipole correction. Its k-mesh is 2×2 shifted for structures and 3×3 shifted for energies, which are extrapolated from a Gaussian smearing of 0.2 eV. Each energy had a search for lower electronic states. rev-vdW-DF2's also tested for a magnet, and the other methods have spin only where it found one. Free molecules and solids were relaxed in rev-vdW-DF2 too, in cells and meshes of their own, and each method has one cutoff for them and the slab. Atoms count as bonded within 1.22 times the sum of their covalent radii plus 0.1 Å, and hollows of different stacking aren't told apart. Wavenumbers are with the slab held still, so by the reduced mass the stretch of a bond to one of its atoms is too low, by up to about half where that atom is much the lighter.", "search": "The learned potential PET-MAD relaxed 112 starts, which were made by docking it at random sites. It then tried 64 changes to the lowest. Another learned potential relaxed 144 more starts. DFT relaxed 5 of the proposed structures.", "known_errors": ["Against 9 binding energies of H, O and small molecules on Ru, Rh and Ir, derived from measurements, the mean absolute error was 0.33 eV (29% of the mean size) in rev-vdW-DF2, 0.49 (43%) in r²SCAN+rVV10, 0.33 (29%) in optB88-vdW and 0.29 (25%) in RPBE. In rev-vdW-DF2, all of them were too strong. RPBE's error is mostly that of NH₃ and two alkanes, which it binds too weakly or not at all. In rev-vdW-DF2, 7 differences between them of over 0.2 eV (0.61 on average) were 25% off, and 100% had the right sign. So rev-vdW-DF2 missed our pass mark (0.2 eV and 25%, with differences under 50% off and 85% right in sign). Trends between faces are barely tested. No measured case had a halogen, a precursor or a large ligand, or was on Mo or a compound.", "A random 75 early fragments were searched again, about three times as hard and from another seed. In rev-vdW-DF2 that found a state over 0.1 eV lower (3% of a mean formation energy) in 6 of them, by at most 0.8 eV. The larger ones among them had had about 50 to 65 starts on PET-MAD, where later ones have 112."], "first_starts_that_became_something_else_on_PET-MAD": {"SiHI* + I*": 36, "SiH* + 2 I*": 9, "SiI* + H* + I*": 1}, "formation_energy_eV": {"reaction": "2 HI(g) + SiH4(g) → SiHI2* + 2.5 H2(g)", "rev-vdW-DF2": -3.39, "r²SCAN+rVV10": -3.28, "optB88-vdW": -3.41, "RPBE": -2.05, "range": "1.36 eV, 45% of their mean size (0.13 eV without RPBE)", "signs": "agree"}, "in_rev-vdW-DF2": {"bonded": "I to 1 Ti (×2); Si to 1 Si and 1 Ti; H to 1 Ti", "bonds_to_the_slab_Å": {"I1–Ti(s)": [2.72], "Si2–Si(s)": [2.4], "Si2–Ti(s)": [2.89], "H3–Ti(s)": [1.94], "I4–Ti(s)": [2.75]}, "own_bonds_Å": {"Si2–H3": 1.59, "Si2–I4": 2.74}, "bader_charge_e": -0.76, "bader_charges_e": {"I1": -0.45, "Si2": 0.73, "H3": -0.64, "I4": -0.41}, "work_function_eV": {"clean": 4.59, "with_it": 4.87}, "d_band_centre_of_the_bonded_atoms_when_clean_eV": 1.03, "largest_move_of_a_slab_atom_Å": 0.23, "wavenumbers_cm-1": "30 37 47 58 101 112 160 179 256 561 1034 1584", "poses_and_their_eV_above_it_on_the_structures_mesh": [["I to 1 Ti (×2); Si to 1 Si and 1 Ti; H to 1 Ti", 0.0], ["I to 1 Ti (×2); Si to 1 Ti", 0.05], ["I to 1 Ti (×2); Si to 1 Ti", 0.21], ["Si to 1 Si and 2 Ti; H to 1 Ti; I to 1 Ti", 0.27]], "structure_Å": "I1 0.00 0.00 2.48; Si2 -3.01 0.61 1.83; H3 -2.94 -0.80 1.11; I4 -5.66 0.27 2.45; Ti(s) 0.34 -0.33 -0.19; Ti(s) -2.80 -0.55 -0.80; Si(s) -3.47 2.11 0.01; Ti(s) -5.68 0.74 -0.26"}, "doubts": ["Some of these results are doubtful; see the notes after them."], "notes_on_the_results": {"doubts": ["In DFT 1 of its 5 starts didn't stay whole, and the lowest of those became SiHI* + I*, so this minimum may be a high and short-lived one, whose energy is no guide to how strongly the face binds it."]}, "run_times": ["a search for a fragment's poses with the learned potential PET-MAD (68 atoms): 264 s on 16 vCPUs (AMD EPYC).", "relaxations with a learned potential, and not DFT (68 atoms): 17 s on one shared H100.", "rev-vdW-DF2 relaxation of a slab, 6 runs (64 to 68 atoms): 52 to 218 s each on 16 vCPUs (AMD EPYC, Intel Xeon).", "rev-vdW-DF2 single point on a slab, with a search for lower electronic states, 4 runs (64 to 68 atoms): 60 to 507 s each on 16 vCPUs (AMD EPYC, Intel Xeon).", "r²SCAN+rVV10 single point on a slab, with a search for lower electronic states, 2 runs (64 to 68 atoms): 93 to 346 s each on 16 vCPUs (AMD EPYC, Intel Xeon).", "optB88-vdW single point on a slab, with a search for lower electronic states, 2 runs (64 to 68 atoms): 60 to 72 s each on 16 vCPUs (Intel Xeon).", "RPBE single point on a slab, with a search for lower electronic states, 2 runs (64 to 68 atoms): 32 to 33 s each on 16 vCPUs (Intel Xeon).", "rev-vdW-DF2 force constants of an adsorbate by finite differences in the DFT code (68 atoms): 348 s on 16 vCPUs (Intel Xeon)."]}